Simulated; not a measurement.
{"formula": "YMg", "space_group": "P4/nmm", "property": "magnetic ground state among collinear orders", "method": {"name": "r²SCAN", "program": "dft", "known_error": "On metals with no moment on V to Ni or in an f shell in our tests, it told rightly whether a magnet has a net moment or is an antiferromagnet in 4 of 7, gave moments to 7 of 18 that have no magnetic order, and made weak magnets' moments several times too large. Its competing phases and elements may have used any of our builds. Put on one zero, their energies agreed within 0.13 meV per atom in nine of ten, but about one magnetic run in fifty ended in another state."}, "notes": ["The moments are spins alone, and a site's is that within a sphere whose radius is about 0.4 of its atom's shortest bond.", "r²SCAN can give a metal moments that are too large, or that the real one lacks, and can choose the wrong order."], "caution": "Some of these results are doubtful; see the notes after them.", "structure": {"origin_choice": 2, "cell": {"a": 3.5, "c": 9.195}, "sites": [["Y", "2c", 0.25, 0.25, 0.1428], ["Mg", "2c", 0.25, 0.25, 0.6025]], "relaxed_in": "r²SCAN", "starting_structure": "a calculated one from the Alexandria database"}, "values": {"magnetic_order": "antiferromagnetic", "kind_of_order_is_decided_in_this_method": false, "net_moment_μB_per_formula_unit": 0.0, "site_moments_μB": {"Y": [0.16, -0.16]}, "list_of_orders": [{"order": "parallel spins (0.3 μB on Y)", "energy_meV_per_magnetic_atom": 0}, {"order": "spins opposed in none of the Y–Y pairs at 3.53 Å, none at 3.57 Å and all at 6.96 Å (0.3 μB on Y)", "energy_meV_per_magnetic_atom": 0.8}, {"order": "the ground state's order (spins opposed in half of the Y–Y pairs at 3.53 Å, 1/4 at 3.57 Å and 1/4 at 6.96 Å)", "energy_meV_per_magnetic_atom": 3.4}, {"order": "no moments", "energy_meV_per_magnetic_atom": 27}]}, "ground_state": {"method": "r²SCAN", "program": "dft", "energy_above_hull_meV_per_atom": 68}, "notes_on_the_results": {"notes": ["By their coarse meshes of k-points, the list's energies can be several meV off.", "The crystal lies 68 meV per atom above another structure of this formula, a measured one (COD 1539461) in space group Pm-3m.", "The magnetic order is undecided, since the lowest states are too close to rank with confidence. One of them has a net moment of 0.6 μB per formula unit, and the values are for another. Spins are opposed in half of the Y–Y pairs at 3.50 Å and in 1/4 at 3.61 Å. The spins form (110) layers 2.5 Å apart, two up and two down.", "This is the lowest state found from eight collinear starts. The list's distances and energies, per Y, are from rougher runs with fewer k-points, on the structure relaxed from parallel spins. With the two compared states relaxed and with the full k-points, this state lies 2.0 meV per Y below parallel spins.", "In its magnetic order, a distortion strains the crystal by up to 0.3%, which is averaged out in the structure that is given."]}}